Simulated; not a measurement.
{"property": "adsorption energy", "adsorbate": "H2", "adsorbate_name": "hydrogen", "adsorbate_formula": "H2", "surface": "bare NiAl(110)", "series": ["Adsorption of light diatomic gases on bare NiAl(110), changing the molecule", "Adsorption of H2 on bare silicides and aluminides, changing the compound"], "definition": "The energy of the slab with one adsorbate, less those of the relaxed clean slab and the free adsorbate, so that a negative one means binding. It has no zero-point, thermal or spin–orbit term.", "method": "Plane-wave PAW DFT, with a dipole correction and Gaussian smearing of 0.2 eV, extrapolated to none. r²SCAN+rVV10 relaxed the slabs at a cutoff of 570 eV with a shifted 2×2 mesh, and their energies are single points with a Γ-centred 3×3 mesh. rev-vdW-DF2, vdW-DF2 and RPBE each relaxed the lowest structure and its references again, with no search of its own (so a looser form may be lower in it) and with the slab scaled to its own lattice, at 510 eV (570 for vdW-DF2). The free adsorbate is in a box, at Γ with 0.01 eV of smearing. The DFT code's cutoffs are the middle of a smooth edge, and its single points have its search for lower electronic states. The slab's runs have no spin.", "slab": "The slab was cut from the bulk crystal, with 4 atomic layers. The lowest 2 are held at the bulk's places. Its cell has 32 Ni and 32 Al, and one adsorbate on one side, which is 1.08 per nm².", "search": "The learned potential PET-MAD with D3 and another learned potential proposed poses from 208 starts and 24 further moves. DFT took a few steps in 10 trials, and went on to relax 4. The search was for the whole molecule, and didn't look for its reactions, whose products may lie much lower. Starts were put in contact, so a barrier may lie between the gas and a structure here.", "known_errors": "Against 16 measured energies of NH₃ and small organic molecules on Cu, Ag, Au and Pt, r²SCAN+rVV10 failed our check. It missed them by 0.22 eV on average (31% of their mean), always binding too strongly, and changes between like cases by 0.22 eV (42%). The other methods' errors in the energies were 11% in rev-vdW-DF2, 34% in vdW-DF2 and 55% in RPBE (4 cases). Against the RPA on its own structures, on Cu, Ru, Mo and TiN, r²SCAN+rVV10 bound molecules more strongly by 0.42 eV on average (44%, in 38 cases), and atoms and radicals by 0.45 eV (12%, in 17). rev-vdW-DF2 did so by 21% and 13%. In 70 random cases, two searches that were at least as thorough as this one differed by over 0.05 eV in five (by up to 1.2 eV, or about 50%), and in a sixth only one of them found a minimum with the molecule whole. So a lower structure is missed in a few per cent or more. In 25 cases, 1.3 to 2 times the area moved the energy by 0.02 eV on average (1%), and 0.19 at most. On ten metallic faces two more held layers moved CO's and O's energies by 0.06 eV on average (2%), and by 0.13 at most.", "adsorption_energy_eV": {"r²SCAN+rVV10": -0.08, "rev-vdW-DF2": 0.05, "vdW-DF2": -0.04, "RPBE": 0.21}, "agreement": "The functionals disagree on the sign, which is negative only in r²SCAN+rVV10 and vdW-DF2. They span 0.29 eV, or 362% of r²SCAN+rVV10's value.", "in_r²SCAN+rVV10": {"geometry": {"about": "A bond here is a distance within 0.4 Å of the sum of two covalent radii, or 0.3 Å with H.", "binding": "2 of its H are each bonded to 1 Ni of the surface.", "bonds_to_the_surface": {"adsorbate H to surface Ni": {"ang": [1.6, 1.6], "bond_index_ICOBI": [0.17, 0.17]}}, "height_of_its_lowest_H_over_the_outermost_Al_and_Ni_ang": 1.65, "its_most_changed_bonds_free_and_adsorbed_ang": {"H–H": [[0.741, 0.869]]}, "largest_move_in_the_slab_but_for_H_ang": {"Ni": 0.21}, "shortest_distance_to_its_periodic_images_ang": 9.32}, "parts_of_the_energy_eV": {"straining_the_slab": 0.19, "straining_the_adsorbate": 0.23, "joining_the_two_in_those_shapes": -0.5}, "rVV10's_term_within_the_whole_eV": -0.06, "bader_charges_e": {"net_on_the_adsorbate's_atoms": -0.06, "at_its_closest_bonds_before_and_after": {"adsorbate H": [0.0, -0.03], "surface Ni": [-1.81, -1.34]}}, "dipole_of_the_free_adsorbate_debye": 0.0, "work_function_clean_and_covered_eV": [4.87, 4.61], "d_band_centre_of_the_clean_site_from_the_fermi_level_eV": {"Ni": -1.65}, "vibrations": {"about": "Harmonic and unscaled. The slab is fixed. Modes against the surface are rough, and those under 100 cm⁻¹ aren't listed.", "free_per_cm": [4434], "adsorbed_per_cm": [2695, 1644, 885, 401, 337], "change_of_zero_point_energy_on_adsorption_eV": 0.1}, "other_relaxed_structures": [{"binding": "No atom of it is within bonding distance of the surface, and it has no ordinary hydrogen bond.", "energy_from_the_same_zero_eV": -0.04}], "structure": {"about": "In Å, from the slab's nearest atom, with z along the outward normal.", "cell_ang": [[11.43, 0.0, 0.0], [-5.715, 8.082, 0.0], [0.0, 0.0, 23.0]], "adsorbate": ["H -0.43 0.06 1.54", "H 0.43 -0.06 1.54"], "nearest_atoms_of_the_slab": ["Ni 0.00 0.00 0.00", "Al 1.47 -2.05 -0.05", "Al -1.47 2.05 -0.05", "Al -1.47 -2.05 -0.06", "Al 1.47 2.05 -0.06", "Ni -2.89 -0.01 -0.21", "Ni 2.89 0.01 -0.21", "Al 1.42 0.00 -2.08", "Al -1.42 0.00 -2.08", "Ni 0.00 -2.00 -2.10"]}}, "as_the_other_functionals_relaxed_it": {"rev-vdW-DF2": {"lattice_longer_by_percent": 0.8, "bond_from_its_H_to_Ni_ang": 1.65}, "vdW-DF2": {"lattice_longer_by_percent": 2.8, "binding": "No atom of it is within bonding distance of the surface, and it has no ordinary hydrogen bond.", "distance_from_its_H_to_Ni_ang": 3.95}, "RPBE": {"lattice_longer_by_percent": 2.1, "bond_from_its_H_to_Ni_ang": 1.66}}, "orbital_levels_from_the_vacuum_eV": {"about": "An empty level within 1.2 eV of the vacuum is left out.", "r²SCAN+rVV10": {"free_adsorbate": {"highest_filled": -10.78}}}, "runs_below": "They are those on the slab with its adsorbate, and any that ran out of memory. The references' had like inputs, and are left out with their warnings. The first steps were stopped after six on purpose, which the DFT code can call a failure.", "run_times": ["relaxations with a learned potential, and not DFT (66 atoms): 16 s on one shared H100.", "search for poses with the learned potential PET-MAD-S 1.6.0 and D3 (66 atoms): 458 s on 16 vCPUs (AMD EPYC).", "r²SCAN+rVV10 first steps from several poses in the DFT code, 3 runs (66 atoms): 159 to 413 s each on 8 vCPUs (AMD EPYC).", "r²SCAN+rVV10 relaxation, 3 runs (66 atoms): 43 to 45 s each on 8 vCPUs (AMD EPYC).", "r²SCAN+rVV10 forces at displaced structures, for vibrations, in the DFT code, 2 runs (66 atoms): 422 to 539 s each on 8 vCPUs (AMD EPYC).", "r²SCAN+rVV10 single point, 5 runs (66 atoms): 256 to 378 s each on 8 vCPUs (AMD EPYC).", "rev-vdW-DF2 relaxation (66 atoms): 73 s on 8 vCPUs (AMD EPYC).", "rev-vdW-DF2 single point (66 atoms): 61 s on 8 vCPUs (AMD EPYC).", "vdW-DF2 relaxation (66 atoms): 253 s on 8 vCPUs (AMD EPYC).", "vdW-DF2 single point (66 atoms): 70 s on 8 vCPUs (AMD EPYC).", "RPBE relaxation (66 atoms): 52 s on 8 vCPUs (AMD EPYC).", "RPBE single point (66 atoms): 53 s on 8 vCPUs (AMD EPYC)."]}